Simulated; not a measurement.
{"formula": "Cs4YNp3S8", "space_group": "R-3m", "property": "magnetic ground state among collinear orders", "method": {"name": "r²SCAN+rVV10", "program": "dft", "known_error": "On compounds of Ce, Yb and the actinides in our tests, it told rightly whether a magnet has a net moment or is an antiferromagnet in 29 of 41, and gave moments to 30 of 43 that have no magnetic order."}, "notes": ["The moments are spins alone, and a site's is that within a sphere whose radius is about 0.4 of its atom's shortest bond.", "A label such as S1 counts that element's sites, in the structure's order.", "The values with spin–orbit coupling rest on a further run, with no atom moved and the spins started along c. All the others leave it out. A small change in an actinide's spin doesn't show that the coupling matters little.", "A partly filled 5f shell has several states in r²SCAN, and a calculation can end in one that is up to 0.1 eV per atom above the lowest, with another gap and another ranking of the magnetic orders.", "The moments on neptunium are the spins alone, without the orbital moment, which opposes the spin and is usually as large or larger. The real moments on neptunium, and their order, may be quite different, or they may vanish.", "r²SCAN puts the filled 5f levels of neptunium too high and the empty ones too low, so the real gap may be much wider than r²SCAN's.", "The ground state's two gaps alone don't show whether spin–orbit coupling has inverted the bands.", "With spin–orbit coupling a gap in r²SCAN+rVV10 is usually too narrow, unless the bands are inverted, so it needn't be nearer the real one than the gap without."], "caution": "Some of these results are doubtful; see the notes after them.", "values": {"magnetic_order": "ferromagnetic", "kind_of_order_is_decided_in_this_method": false, "net_moment_μB_per_formula_unit": 12.0, "magnetisation_T": 0.29, "site_moments_μB": {"Np": 3.65, "S1": -0.05}, "with_spin_orbit": {"sizes_of_spin_moments_μB": {"Np": 3.5}, "net_spin_moment_μB_per_formula_unit": 11.63}, "without_it_on_the_same_k_points": {"sizes_of_spin_moments_μB": {"Np": 3.65}, "net_spin_moment_μB_per_formula_unit": 12.0}, "list_of_orders": null}, "structure": {"cell": {"a": 8.313, "c": 24.036}, "sites": [["Cs", "3a", 0, 0, 0], ["Cs", "9e", 0.5, 0, 0], ["Y", "3b", 0, 0, 0.5], ["Np", "9d", 0.5, 0, 0.5], ["S", "6c", 0, 0, 0.2284], ["S", "18h", 0.1637, 0.8363, 0.5615]], "relaxed_in": "r²SCAN+rVV10", "starting_structure": "a calculated one from the Alexandria database"}, "ground_state": {"method": "r²SCAN+rVV10", "program": "dft", "energy_above_hull_meV_per_atom": 0}, "notes_on_the_results": {"notes": ["The magnetic order is undecided, since the lowest states are too close to rank with confidence. One of them has opposed spins and no net moment, and the values are for another.", "This is the lowest state found from six collinear starts. With the full k-points, and relaxed only where that promised a gain, the best other state lies 0.1 meV per Np higher. The gap depends on the order: in r²SCAN+rVV10 and on the same k-points, another state, with opposed spins and no net moment, has a gap that is 0.13 eV wider.", "The runs that ranked the magnetic orders may have filled the f orbitals differently, so the energies of the first, rougher runs aren't listed.", "A run with spin–orbit coupling can settle in several states, so it was started both afresh and from the saved density of a run without the coupling. The start from the density gives the values with the coupling, since it ended 20 meV per Np atom below the fresh start, which had a gap of 0.07 eV. These starts can't rule out a still lower state. Each run that read the density was on the DFT code, and its time includes a repeat of the run that saved it."]}}